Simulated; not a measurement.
{"formula": "Rb4CuAgP2", "space_group": "C2/m", "property": "orbital make-up of the electronic states", "method": {"name": "r²SCAN+rVV10, with Löwdin's projections of the states", "program": "our DFT code", "known_error": "In our tests on 61 crystals, our DFT code and VASP agreed within 0.05 eV on a centre and 1 point on a share nine times in ten, but another choice of orbitals often changes a share by 10 to 60% of itself, and typically moves a centre by 0.1 eV, or by 0.3 for an early metal's d and 0.7 for a metal's p."}, "notes": ["Our DFT code projects the states on free atoms' orbitals, made orthogonal by Löwdin's method, and our own script averages over energy, so counts and shares are approximate.", "A shell's centre is the mean energy of the middle 80% of its filled states, over all its element's atoms, and its marks are the means around their 10% and 90% points. Its count includes its share of the bonds, so a formally empty shell has one too.", "Energies are from the valence-band top, and states are counted down to −12 eV, or −17 for Rb 4p and P 3p. A shell may have gaps between its marks, so its centre is a mean and needn't be a level. Weight in a distant band can pull a mark far out, and the centre too.", "The shares of the highest filled and the lowest empty state are means over any states that are degenerate with them. Those within 0.3 eV can differ, since a flatter band nearby can outweigh that state.", "These states are calculated without spin–orbit coupling, which would split Rb 4p.", "The remaining notes are on the crystal's structure and ground state.", "The gap in r²SCAN+rVV10 is typically 20 to 30% too narrow, by our tests."], "caution": "Some of these results are doubtful; see the notes after them.", "values": {"filled_shells": {"Rb 4p": {"electrons_per_atom": 6.0, "centre_eV": -12.28, "lower_mark_eV": -12.7, "upper_mark_eV": -11.9}, "Cu 3d": {"electrons_per_atom": 9.8, "centre_eV": -2.05, "lower_mark_eV": -2.8, "upper_mark_eV": -1.1}, "Ag 4d": {"electrons_per_atom": 9.8, "centre_eV": -4.35, "lower_mark_eV": -4.7, "upper_mark_eV": -3.5}, "P 3p": {"electrons_per_atom": 4.6, "centre_eV": -1.41, "lower_mark_eV": -3.6, "upper_mark_eV": -0.2}}, "shares_within_0.3_eV_of_the_valence_band_top_percent": {"P 3p": 68, "Cu 3d": 16, "Ag 4d": 3, "the rest": 13}, "shares_within_0.3_eV_of_the_conduction_band_bottom_percent": {"P 3p": 7, "Cu 3d": 1, "the rest": 92}, "shares_of_the_highest_filled_state_percent": {"P 3p": 69, "Cu 3d": 15, "Ag 4d": 4, "the rest": 12}, "shares_of_the_lowest_empty_state_percent": {"P 3p": 3, "the rest": 97}}, "structure": {"cell": {"a": 7.68, "b": 10.266, "c": 5.963, "beta": 91.67}, "sites": [["Rb", "8j", 0.1414, 0.3307, 0.2506], ["Cu", "2a", 0, 0, 0], ["Ag", "2c", 0, 0, 0.5], ["P", "4i", 0.2332, 0, 0.2317]], "relaxed_in": "r²SCAN+rVV10", "starting_structure": "a calculated one from the Open Quantum Materials Database"}, "ground_state": {"method": "r²SCAN+rVV10", "program": "our DFT code", "energy_above_hull_meV_per_atom": 1, "magnetic_order": "none"}, "notes_on_the_results": {"notes": ["The highest energy at which Rb 4p holds most of the states is −11.82 eV, and the next band begins 1.95 eV above that.", "The rest of the states lies in shells that aren't named, such as most elements' outer s, or in no orbital, as between the atoms. At the conduction-band bottom it is so large that the named shells are a poor description. Most metals' empty p shells aren't projected on, so their neighbours' counts and shares take in part of that weight."]}, "run_times": {"this_property": ["Our DFT code, r²SCAN+rVV10 single point with density of states (8 atoms, 80 k-points, 810-point k-mesh for the density of states): 20 s on 16 vCPUs (AMD EPYC)."]}}